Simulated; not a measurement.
{"step": "Ti(C2H5)I3* → TiI3* + C2H5*", "face": "γ-TiAl(110)", "about": "Part of a network of reactions for the thermal atomic layer deposition of TiAl on itself. The slab was cut from the crystal at rev-vdW-DF2's lattice (a = 2.808, c = 4.064 Å), and is 8.4 Å thick, with its lowest 57% of atoms held and Al outermost. Its indices are those of the usual four-atom cell, whose a is √2 times that one. In rev-vdW-DF2 it had the lowest surface energy, by only 1 to 3%, of 8 endings of 5 low-index faces that aren't polar, each in its smallest cell, at chemical potentials midway between those of the film's equilibria with its two neighbouring solids. In rev-vdW-DF2's tests of this slab with Cl, CO and an adatom, a finer k-mesh than the energies' moved an energy of adsorption by up to 0.02 eV (1.3%), a wider cell (where the site was the same) by 0.02 eV (1.4%), and more held layers by 0.09 eV (6.0%), where the percentages are of those energies' mean size. The film is taken to be this form of the crystal, though it may grow in another, or be amorphous. The clean slab has no moment in rev-vdW-DF2, but r²SCAN+rVV10 has a magnetic state that is 5 meV an atom lower, which isn't used.", "method": "Plane-wave PAW DFT in our DFT code. rev-vdW-DF2 made the structures and vibrations, from starts that learned potentials proposed, and r²SCAN+rVV10, optB88-vdW and RPBE are single points on those structures. optB88-vdW is close kin to rev-vdW-DF2, so their agreement shows little, and RPBE has no dispersion, so it binds large fragments too weakly. A star marks what is adsorbed. Each fragment is alone in its cell on a clean face, where a film that grows is crowded and rough. Energies are electronic, with no zero-point energy unless they say so. The slab is Al48Ti36, with its lowest 48 atoms held, in a cell of 1.37 nm² by 25 Å, with a dipole correction. Its k-mesh is 2×2 shifted for structures and 3×3 for energies, which are extrapolated from a Gaussian smearing of 0.2 eV. Each energy had a search for lower electronic states. rev-vdW-DF2's also tested for a magnet, and the other methods have spin only where it found one. Wavenumbers are with the slab held still, so by the reduced mass the stretch of a bond to one of its atoms is too low, by up to about half where that atom is much the lighter. Reactants and products are each at their lowest found, and apart, from runs that aren't among those timed here. Atoms count as bonded within 1.22 times the sum of their covalent radii plus 0.1 Å, and hollows of different stacking aren't told apart.", "search": "The learned potential PET-MAD began 18 scans and 40 guesses with the bonds half made, and refined the lowest, which it also tried at 24 other places. Another learned potential climbed from 32 copies of the lowest tops. DFT tried 4 of the lowest paths, and a lower one may exist. Moves between sites and conformers are taken to be faster than the step. One calculator jumped between all these structures, which is the likely cause of any warning on its trajectory's energy.", "known_errors": ["Against 15 barriers of small molecules on Ru, Rh, Ir and NiAl, derived from measurements (three are those of functionals that match molecular beams, one of them RPBE), the mean absolute error was 0.41 eV (46% of the mean size) in rev-vdW-DF2, 0.50 (55%) in r²SCAN+rVV10, 0.35 (39%) in optB88-vdW and 0.16 (18%) in RPBE. On average rev-vdW-DF2 put the 7 from the gas 0.56 eV (77%) too low, the 5 splittings on the surface 0.29 eV (31%) too low and the 3 recombinations 0.28 eV (22%) too high. In rev-vdW-DF2, 29 differences between them of over 0.2 eV (0.87 on average) were 58% off, and 86% had the right sign. So rev-vdW-DF2 missed our pass mark (0.2 eV and 25%, with differences under 50% off and 85% right in sign). RPBE met it. Trends between faces are barely tested. No measured case had a halogen, a precursor or a large ligand, or was on Mo or a silicide.", "In all 26 whole reactions that were checked against tabulated enthalpies (of metal halides, carbonyls and RuO₄), all four methods put the way from the gaseous precursor to the film too far uphill, by a mean 1.6 to 1.9 eV a molecule (47% to 57% of the mean size). Their spread doesn't show this error, and how it's shared among the steps is unknown.", "A random 162 steps were searched again on PET-MAD alone, about three times as hard and from another seed. In rev-vdW-DF2 its top was over 0.1 eV lower (about 14% of a typical barrier) in 24, and that much higher in 11. Only 10 of the lower ones were converged saddles that lead to the products, and those were at most 0.5 eV lower.", "As a test of the program alone, VASP made r²SCAN+rVV10 single points on the same structures for 1099 steps of smaller fragments without spin. Its barriers differed from our DFT code's by a mean 0.004 eV (0.6% of their mean size), and by at most 0.03."], "outcome": "The top is a saddle that was converged on DFT's forces, with a negative curvature along its mode. DFT relaxations from its two sides gave the structures before and after it. Those could stop at 0.05 eV/Å, so either may be a shelf and no true minimum.", "top_above_the_reactants_eV": {"rev-vdW-DF2": 0.46, "r²SCAN+rVV10": 0.51, "optB88-vdW": 0.46, "RPBE": 0.36, "range": "0.15 eV, 34% of their mean size (0.05 eV without RPBE)"}, "reaction_energy_eV": {"rev-vdW-DF2": 0.14, "r²SCAN+rVV10": 0.21, "optB88-vdW": 0.11, "RPBE": -0.15, "range": "0.36 eV, 236% of their mean size (0.10 eV without RPBE)", "signs": "differ, but only by RPBE's"}, "rates": {"about": "By transition-state theory, at kT/h over the highest in free energy of the top and the two sides, with no tunnelling, diffusion or count of equivalent paths. Where two fragments meet, a constant is per site, and is to be multiplied by both coverages. The adsorbate's atoms vibrate harmonically on a rigid slab, with imaginary modes and those under 50 cm⁻¹ raised to that, which understates the entropy of what is loosely bound.", "°C": [200, 300, 400], "forward": {"rev-vdW-DF2_zero_point_change_to_the_top_eV": -0.04, "rev-vdW-DF2_prefactor_over_the_top_at_300_°C_per_s": "1.2e+13", "log10_rate_constant_per_s": {"rev-vdW-DF2": [8.6, 9.4, 10.0], "r²SCAN+rVV10": [8.1, 9.0, 9.7], "optB88-vdW": [8.6, 9.4, 10.0], "RPBE": [9.6, 10.3, 10.7], "range": [1.5, 1.3, 1.0], "range_without_RPBE": [0.5, 0.4, 0.3]}}, "backward": {"rev-vdW-DF2_zero_point_change_to_the_top_eV": -0.02, "rev-vdW-DF2_prefactor_over_the_top_at_300_°C_per_s": "6.1e+11", "log10_rate_constant_per_s": {"rev-vdW-DF2": [8.6, 9.2, 9.6], "r²SCAN+rVV10": [8.9, 9.4, 9.7], "optB88-vdW": [8.4, 9.0, 9.4], "RPBE": [6.5, 7.5, 8.1], "range": [2.4, 1.9, 1.6], "range_without_RPBE": [0.5, 0.4, 0.3]}}}, "in_rev-vdW-DF2": {"apart": {"Ti(C2H5)I3*": "Ti to 4 Al and 1 Ti; C to 1 Al; I to 1 Al (×3)", "TiI3*": "Ti to 4 Al and 1 Ti; I to 1 Al (×3)", "C2H5*": "C to 1 Al"}, "along_the_path": {"before": {"eV_against_the_top_on_the_structures_mesh": -0.46, "parting_Ti1–C2_Å": 2.4, "bonded": "Ti to 4 Al and 1 Ti; C to 1 Al; I to 1 Al (×3)"}, "top": {"eV_against_the_top_on_the_structures_mesh": 0.0, "parting_Ti1–C2_Å": 3.67, "bonded": "Ti to 4 Al and 1 Ti; C to 1 Al; I to 1 Al (×3)"}, "after": {"eV_against_the_top_on_the_structures_mesh": -0.37, "parting_Ti1–C2_Å": 4.89, "bonded": "Ti to 4 Al and 1 Ti; C to 1 Al; I to 1 Al (×3)"}}, "at_the_top": {"bonds_to_the_slab_Å": {"Ti1–Ti(s)": [2.69], "Ti1–Al(s)": [2.8, 2.92, 2.93, 3.1], "C2–Al(s)": [2.13], "I9–Al(s)": [2.88], "I10–Al(s)": [2.82], "I11–Al(s)": [2.81]}, "own_bonds_Å": {"C2–C5": 1.53, "Ti1–I9": 2.75, "Ti1–I10": 2.79, "Ti1–I11": 2.82}, "bader_charge_e": -1.57, "bader_charges_e": {"Ti1": 1.01, "C2": -0.68, "C5": 0.03, "I9": -0.6, "I10": -0.61, "I11": -0.61}, "work_function_eV": {"clean": 4.29, "with_it": 4.45}, "d_band_centre_of_the_bonded_atoms_when_clean_eV": 1.13, "moment_of_the_cell_μB": 0.25, "largest_move_of_a_slab_atom_Å": 0.17, "wavenumbers_cm-1": "28i 23 37 40 58 65 72 78 85 95 109 130 173 189 201 209 230 353 472 852 931 982 1152 1177 1349 1353 1425 1431 2725 2903 2916 2974 2985", "structure_Å": "Ti1 0.00 0.00 1.50; C2 2.38 2.75 1.93; H3 1.99 3.80 2.00; H4 1.60 2.23 2.50; C5 3.72 2.67 2.66; H6 4.13 1.65 2.63; H7 4.47 3.33 2.18; H8 3.62 2.97 3.71; I9 -1.36 1.96 2.86; I10 2.20 -0.95 2.92; I11 -1.59 -2.00 2.69; Ti(s) 0.12 0.19 -1.18; Al(s) 2.24 1.64 0.12; Al(s) -2.02 1.59 0.08; Al(s) -2.06 -1.21 0.04; Al(s) 2.28 -1.17 0.11"}}, "doubts": ["Some of these results are doubtful; see the notes after them."], "notes_on_the_results": {"doubts": ["The top has a moment, but r²SCAN+rVV10 would make the whole slab a magnet. So that method ran without spin, and its energy includes rev-vdW-DF2's change with spin, of -0.00 eV.", "The top has a moment in RPBE that differs from rev-vdW-DF2's by over 2 μB, so that energy may include the slab's own magnetism."]}, "run_times": ["a search for a fragment's poses with the learned potential PET-MAD (95 atoms): 1,185 s on 16 vCPUs (Intel Xeon).", "a search for a step's saddles with the learned potential PET-MAD (95 atoms): 1,278 s on 16 vCPUs (Intel Xeon).", "rev-vdW-DF2 search for a saddle and its ends in our DFT code, with the learned potential PET-MAD choosing the steps, 2 runs (95 atoms): 383 to 7,528 s each on 16 vCPUs (AMD EPYC, Intel Xeon).", "rev-vdW-DF2 relaxation of a slab in our DFT code (84 atoms): 24 s on 16 vCPUs (AMD EPYC).", "rev-vdW-DF2 single point on a slab in our DFT code, with a search for lower electronic states, 4 runs (84 to 95 atoms): 22 to 458 s each on 16 vCPUs (AMD EPYC, Intel Xeon).", "r²SCAN+rVV10 single point on a slab in our DFT code, with a search for lower electronic states, 2 runs (84 to 95 atoms): 85 to 132 s each on 16 vCPUs (AMD EPYC).", "optB88-vdW single point on a slab in our DFT code, with a search for lower electronic states, 2 runs (84 to 95 atoms): 35 to 242 s each on 16 vCPUs (AMD EPYC).", "RPBE single point on a slab in our DFT code, with a search for lower electronic states, 2 runs (84 to 95 atoms): 26 to 396 s each on 16 vCPUs (AMD EPYC).", "searches for saddles and their ends with a learned potential, and not DFT (95 atoms): 45 s on one shared H100.", "rev-vdW-DF2 force constants of an adsorbate by finite differences in our DFT code, 2 runs (95 atoms): 964 to 1,288 s each on 16 vCPUs (AMD EPYC, Intel Xeon)."]}